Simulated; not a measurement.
{"formula": "La3MgZn2", "space_group": "P4/mmm", "property": "orbital make-up of the electronic states", "method": {"name": "r²SCAN, with Löwdin's projections of the states", "program": "our DFT code", "known_error": "In our tests on 61 crystals, our DFT code and VASP agreed within 0.05 eV on a centre and 1 point on a share nine times in ten, but another choice of orbitals often changes a share by 10 to 60% of itself, and typically moves a centre by 0.1 eV, or by 0.3 for an early metal's d and 0.7 for a metal's p."}, "notes": ["Our DFT code projects the states on free atoms' orbitals, made orthogonal by Löwdin's method, and our own script averages over energy, so counts and shares are approximate.", "A shell's centre is the mean energy of the middle 80% of its filled states, over all its element's atoms, and its marks are the means around their 10% and 90% points. Its count includes its share of the bonds, so a formally empty shell has one too.", "In our tests against measurement (in arXiv:1505.05245 and arXiv:2007.11150), r²SCAN put the d states of Zn and Cd 1.6 to 3.2 eV too high.", "Energies are from the Fermi level, and states are counted down to −12 eV, or −17 for La 5d and Zn 3d. A shell may have gaps between its marks, so its centre is a mean and needn't be a level. Weight in a distant band can pull a mark far out, and the centre too.", "Densities of states are of both spins, and are converged to about 5%, except beside narrow peaks and in dips. Those at the Fermi level are averaged over about 0.1 eV, so beside a steep edge they take in its tail.", "The rest of the states lies in shells that aren't named, such as most elements' outer s, or in no orbital, as between the atoms. Most metals' empty p shells aren't projected on, so their neighbours' counts and shares take in part of that weight.", "The d shell of La is wide enough to take in part of the neighbours' states, so its weight in the filled states and at the Fermi level can be too high.", "The f shell of La is empty in the free atom, so its count is mixed in from other states, and its weight in the filled states and at the Fermi level depends much on the projection."], "structure": {"cell": {"a": 3.805, "c": 11.623}, "sites": [["La", "1a", 0, 0, 0], ["La", "2g", 0, 0, 0.3106], ["Mg", "1d", 0.5, 0.5, 0.5], ["Zn", "2h", 0.5, 0.5, 0.1612]], "relaxed_in": "r²SCAN", "starting_structure": "a calculated one from the Alexandria database"}, "values": {"filled_shells": {"La 5d": {"electrons_per_atom": 2.7, "centre_eV": -1.36, "lower_mark_eV": -4.0, "upper_mark_eV": -0.2}, "La 4f": {"electrons_per_atom": 0.1, "centre_eV": -0.83, "lower_mark_eV": -3.4, "upper_mark_eV": -0.1}, "Zn 3d": {"electrons_per_atom": 9.9, "centre_eV": -7.13, "lower_mark_eV": -7.2, "upper_mark_eV": -7.1}}, "states_at_the_fermi_level_per_eV_per_atom": 0.95, "mean_states_per_eV_per_atom_in_ranges_from_the_fermi_level": {"−1.5 to 0 eV": 0.87, "−0.3 to 0 eV": 1.04, "0 to 0.3 eV": 0.85, "0 to 1.5 eV": 1.08}, "shares_at_the_fermi_level_percent": {"La 5d": 75, "La 4f": 6, "Zn 3d": 1, "the rest": 18}, "states_at_the_fermi_level_per_eV_per_atom_of_its_element": {"La 5d": 1.43, "La 4f": 0.12, "Zn 3d": 0.021}}, "ground_state": {"method": "r²SCAN", "program": "our DFT code", "energy_above_hull_meV_per_atom": 1, "magnetic_order": "none"}, "notes_on_the_results": {"notes": ["Within 1.5 eV of the Fermi level the density of states, per eV and atom and averaged over about 0.1 eV, is highest (1.78) at +1.45 eV. Within 1.5 eV of the Fermi level it is lowest (0.30) at +0.65 eV."]}, "run_times": {"this_property": ["Our DFT code, r²SCAN single point with density of states (6 atoms, 243 k-points, 1,734-point k-mesh for the density of states): 33 s on 4 vCPUs (AMD EPYC)."]}}